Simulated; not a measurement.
{"film": "amorphous Ga–Zn oxide (Ga:Zn = 1:1)", "defect": "an oxygen vacancy", "method": "Plane-wave PAW DFT in VASP 6.6.1, with the potentials In_d, Ga_d_GW, Zn, O and H, at 450 eV, in a periodic amorphous cell of about 72 metal atoms, made self-consistent at the one k-point (¼, ¼, ¼). Each run begins with a rough one in PBEsol, which in a charged cell gives a BRMIX warning, as it starts from neutral atoms. Every run is a single point at a structure that r²SCAN relaxed in our DFT code, in a cell that a learned potential had quenched. A defect's structure is a minimum from a search about one site. It needn't be the lowest there, nor its charge the stable one. The cell has one defect for about 100 O, and a uniform background cancels any charge. Its O are matched to the perfect film's by the least movement, which also names any vacant site, and a distance from the defect is from the nearest of that site and its H. r²SCAN and LAK are meta-GGAs, and HSE06 is a screened hybrid. A hyperfine coupling, as ESR or ENDOR sees it, is between the cell's one unpaired electron and a nucleus, with the atoms at rest, scalar relativity and no spin–orbit coupling. It has an isotropic (Fermi contact) part and a dipolar one, and its principal values include both. The core's polarisation is included for O, and left out for the metals. The nuclear g-factors are 5.586 for ¹H, −0.758 for ¹⁷O, 1.231 for ¹¹⁵In, 1.344 for ⁶⁹Ga and 0.350 for ⁶⁷Zn, from PySCF's table. An atom's spin is that within its own sphere, so the atoms' spins add up to less than one, and H's small sphere holds only about 37% of a neutral H atom's. The spread is the share of the atoms over which the spin lies, by the participation ratio of their spins' sizes. The pattern's standard deviation is that in field of all the ESR lines together, resolved splittings included, from the couplings of all the cell's In, Ga and H, taken as those isotopes, over all directions, at a g of 2 and in a much greater field. It isn't one line's width, and where one nucleus gives most of it, ESR may see separate lines. In, Ga and Zn count as bonded to O within 2.65, 2.35 and 2.5 Å, and to H within 2.45, 2.2 and 2.25, and H to O within 1.3.", "film's_making": "The film is modelled by 8 cubic, periodic and stoichiometric cells of 162 atoms, with no surface and no hydrogen of their own. A learned potential cooled each from a melt, at 10 K/ps from 1,900 to 700 K, at no pressure. r²SCAN relaxed the cells to zero pressure, though a cube keeps a shear stress of about 1 GPa, and aged them: it put a vacancy (neutral, and +2) or a proton at each O, or a hydride beside each metal atom, relaxed, undid that and relaxed again, and kept any form that was over 0.04 eV lower with no O–O or metal–metal bond. A wider search can still find lower ones. A sputtered or ALD film isn't made so, and its structure may differ.", "known_errors": "Such a form is almost never the stable one, and many sites have none. Of about 2,100, 99% lay over the mean of the two neighbouring charges in HSE06, and a neutral H atom by 1.7 to 3.2 eV. In eight small radicals in r²SCAN, each element's largest principal values were on average within 3% of those of PySCF with all electrons. In another, whose spin lies in a p orbital of O, r²SCAN's isotropic part there was 50% too large, and HSE06's 4%. At a Zn with spin in its d shell, the core's term that is left out can exceed the isotropic coupling. In six defects' cells in r²SCAN, four k-points moved the largest isotropic coupling by at most 3%, though in three the gap closed, so a larger cell, which wasn't tried, might not hold the electron so. LAK's and HSE06's values are at r²SCAN's structure, and would differ at their own. No second code has repeated a film.", "lab_check": "Against the largest principal values at ten nuclei, of interstitial Zn in ZnSe, H in CaF₂, muonium in MgO and the radicals ZnH, GaO and InO, HSE06's median miss was 5%, with eight within 30%, which passes our bars of 15% and three quarters. r²SCAN's was 5%, and LAK's 6%. But the only Ga and In among them, in GaO and InO, were 46 and 68% too small in HSE06, 30 and 44% in r²SCAN, and 10 and 12% in LAK. We found no measured coupling of a vacancy, or in a film.", "series": "Hyperfine couplings: oxygen vacancies in amorphous Ga–Zn oxide (Ga:Zn = 1:1)", "cell": {"name": "cell 6, site 87", "atoms_with_no_defect": "Ga36 Zn36 O90", "side_Å": 12.66, "film's_density_g/cm³": 5.17}, "charge": "+1", "metals_about_the_vacant_site_in_the_perfect_film": "GaZn2", "electrons": "one more than O²⁻, OH⁻, H⁻ and H₂ need", "spin's_spread": {"r²SCAN": 0.073, "LAK": 0.073, "HSE06": 0.064}, "atom_with_the_most_spin_in_its_sphere": {"r²SCAN": "Zn 48", "LAK": "Zn 48", "HSE06": "Zn 48"}, "nuclei,_which_are_any_H_and_the_atoms_with_the_most_spin_or_contact_density": [{"nucleus": "⁶⁷Zn of atom 48", "neighbours": "O at 1.90, 1.98 and 1.99 Å; nearest metal Zn at 2.91 Å", "from_the_defect_Å": 1.93, "in_the_perfect_film": "O at 1.91, 1.91, 1.99 and 2.01 Å; nearest metal Zn at 2.92 Å", "moved_from_there_Å": 0.1, "spin_in_s,_p_and_d": {"r²SCAN": "0.053 0.052 0.005", "LAK": "0.055 0.054 0.004", "HSE06": "0.056 0.053 0.005"}, "isotropic_coupling_MHz": {"r²SCAN": 242, "LAK": 237, "HSE06": 244}, "principal_values_MHz": {"r²SCAN": [231, 236, 260], "LAK": [226, 230, 257], "HSE06": [233, 237, 263]}}, {"nucleus": "⁶⁹Ga of atom 5", "neighbours": "O at 1.87, 1.88, 1.98 and 2.04 Å; nearest metal Ga at 2.80 Å", "from_the_defect_Å": 1.64, "in_the_perfect_film": "O at 1.79, 1.83, 1.84 and 1.88 Å; nearest metal Ga at 3.03 Å", "moved_from_there_Å": 0.36, "spin_in_s,_p_and_d": {"r²SCAN": "0.034 0.033 0.010", "LAK": "0.032 0.030 0.010", "HSE06": "0.036 0.035 0.011"}, "isotropic_coupling_MHz": {"r²SCAN": 670, "LAK": 639, "HSE06": 675}, "principal_values_MHz": {"r²SCAN": [643, 646, 721], "LAK": [610, 612, 694], "HSE06": [647, 650, 729]}}, {"nucleus": "¹⁷O of atom 160", "neighbours_(and_how_many_O_each_metal_has)": "Ga at 1.89 Å (4 O), Zn at 2.02 Å (3 O), Ga at 2.04 Å (4 O), Zn at 2.19 Å (4 O)", "from_the_defect_Å": 2.15, "in_the_perfect_film": "Ga at 1.83 Å (4 O), Zn at 2.07 Å (4 O), Zn at 2.09 Å (4 O), Zn at 2.09 Å (4 O)", "moved_from_there_Å": 1.07, "spin_in_s,_p_and_d": {"r²SCAN": "0.008 0.042 0.000", "LAK": "0.008 0.045 0.000", "HSE06": "0.009 0.043 0.000"}, "isotropic_coupling_MHz": {"r²SCAN": -75.8, "LAK": -74.9, "HSE06": -79.1}, "principal_values_MHz": {"r²SCAN": [-67.1, -67.4, -92.8], "LAK": [-66.5, -66.8, -91.3], "HSE06": [-70.0, -70.3, -96.9]}}, {"nucleus": "⁶⁷Zn of atom 62", "neighbours": "O at 1.86, 1.87 and 2.02 Å; nearest metal Zn at 2.79 Å", "from_the_defect_Å": 1.94, "in_the_perfect_film": "O at 1.92, 1.93, 1.94 and 2.07 Å; nearest metal Zn at 2.78 Å", "moved_from_there_Å": 0.26, "spin_in_s,_p_and_d": {"r²SCAN": "0.008 0.018 0.017", "LAK": "0.007 0.018 0.018", "HSE06": "0.011 0.021 0.014"}, "isotropic_coupling_MHz": {"r²SCAN": 36.9, "LAK": 29.2, "HSE06": 43.5}, "principal_values_MHz": {"r²SCAN": [29.5, 34.4, 46.8], "LAK": [21.2, 26.3, 40.0], "HSE06": [36.4, 40.4, 53.8]}}, {"nucleus": "¹⁷O of atom 125", "neighbours_(and_how_many_O_each_metal_has)": "Ga at 1.84 Å (4 O), Zn at 1.90 Å (3 O), Zn at 1.93 Å (4 O)", "from_the_defect_Å": 2.9, "in_the_perfect_film": "Ga at 1.81 Å (4 O), Zn at 1.91 Å (4 O), Zn at 1.91 Å (4 O)", "moved_from_there_Å": 0.11, "spin_in_s,_p_and_d": {"r²SCAN": "0.005 0.030 0.000", "LAK": "0.006 0.034 0.000", "HSE06": "0.006 0.028 0.000"}, "isotropic_coupling_MHz": {"r²SCAN": -49.4, "LAK": -51.2, "HSE06": -48.5}, "principal_values_MHz": {"r²SCAN": [-43.3, -43.6, -61.3], "LAK": [-45.1, -45.2, -63.2], "HSE06": [-42.4, -43.0, -60.0]}}, {"nucleus": "⁶⁹Ga of atom 21", "neighbours": "O at 1.84, 1.85, 1.87 and 1.89 Å; nearest metal Ga at 3.02 Å", "from_the_defect_Å": 4.6, "in_the_perfect_film": "O at 1.81, 1.85, 1.87 and 1.89 Å; nearest metal Ga at 3.01 Å", "moved_from_there_Å": 0.06, "spin_in_s,_p_and_d": {"r²SCAN": "0.004 0.003 0.001", "LAK": "0.004 0.003 0.001", "HSE06": "0.004 0.003 0.001"}, "isotropic_coupling_MHz": {"r²SCAN": 83.0, "LAK": 78.7, "HSE06": 70.0}, "principal_values_MHz": {"r²SCAN": [80.3, 80.7, 87.8], "LAK": [75.8, 76.1, 84.1], "HSE06": [67.6, 67.9, 74.6]}}], "ESR_pattern's_standard_deviation_mT": {"whole": {"r²SCAN": 27.3, "LAK": 26.0, "HSE06": 27.4}, "without_the_nucleus_that_adds_most": {"r²SCAN": 5.4, "LAK": 4.9, "HSE06": 4.7}}, "run_times": ["r²SCAN single point with spin, and hyperfine couplings, in VASP (161 atoms): 1,170 s on 16 vCPUs (Intel Xeon).", "LAK single point with spin, and hyperfine couplings, in VASP (161 atoms): 2,331 s on 16 vCPUs (AMD EPYC).", "HSE06 single point with spin, and hyperfine couplings, in VASP (161 atoms): 2,978 s on 32 vCPUs (Intel Xeon)."]}